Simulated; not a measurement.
{"formula": "Rb2PbBr4", "space_group": "Pbam", "property": "relaxed structure and formation energy", "method": {"name": "r²SCAN+rVV10", "program": "dft", "known_error": "On compounds with a large volume per atom in our tests, it missed measured formation enthalpies by 0.06 eV per atom and volumes by 1.7% on average. Its competing phases and elements may have used any of our builds. Put on one zero, their energies agreed within 0.13 meV per atom in nine of ten, but about one magnetic run in fifty ended in another state."}, "notes": ["A learned potential took the relaxation's first steps, and DFT finished it. No distortion of lower symmetry was looked for, except any that an order of spins or orbitals brings, so the crystal may be unstable against one.", "The values with spin–orbit coupling rest on a further run, with no atom moved. All the others leave it out. In our tests on four compounds of Pb, formation energies lay 0.12 eV per atom below measured enthalpies on average without the coupling, and 0.03 below with it.", "The hull is built from a list of measured and predicted phases of these elements, in the same method. Most of those were relaxed by a learned potential and then loosely by DFT, which in a few left the potential's cell as it was.", "Without spin–orbit coupling, which lowers free atoms of Tl, Pb, Bi and Po, the cohesive energy is too high.", "A label such as Br1 counts that element's sites, in the structure's order.", "The formation energy is relative to bcc Rb, fcc Pb and solid Br₂.", "Our list of phases has no other structure of this formula, so none was compared.", "Without spin–orbit coupling, the gap in r²SCAN+rVV10 of a halide of Tl or Pb is typically about 10% too narrow.", "With spin–orbit coupling a gap in r²SCAN+rVV10 is usually too narrow, so it needn't be nearer the real one than the gap without."], "values": {"formation_energy_eV_per_atom": -1.6, "energy_above_hull_meV_per_atom": 11, "cohesive_energy_eV_per_atom": 3.13, "band_gap_eV": 3.16, "gap_is_direct": false, "least_direct_gap_eV": 3.58, "density_g_per_cm3": 4.36, "volume_Å3_per_atom": 37.94, "magnetic_order": "none", "formation_energy_with_spin_orbit_eV_per_atom": -1.558, "band_gap_with_spin_orbit_eV": 2.68, "least_direct_gap_with_spin_orbit_eV": 2.99, "dimensions_of_bonding": 3, "is_polar": false, "nearest_neighbours_Å": {"Pb–Br": 2.98, "Rb–Br": 3.36}, "neighbours": {"Rb": "7 Br at 3.36 to 3.74 Å", "Pb": "6 Br (2 at 2.98 and 4 at 3.09 Å) [PbBr₆ octahedron, angles 82 to 98°]", "Br1": "2 Pb at 3.09 Å (98° apart) and 3 Rb (1 at 3.51, 1 at 3.52 and 1 at 3.74 Å)", "Br2": "1 Pb at 2.98 Å and 4 Rb at 3.36 Å"}, "lowest_mixture_of_other_formulas": [{"formula": "Rb4PbBr6", "space_group": "R-3c", "share_of_atoms": 0.673, "formation_energy_eV_per_atom": -1.75, "structure_is_from": "the Materials Project"}, {"formula": "RbPb2Br5", "space_group": "I4/mcm", "share_of_atoms": 0.327, "formation_energy_eV_per_atom": -1.324, "structure_is_from": "the Materials Project"}], "energy_above_that_mixture_meV_per_atom": 11}, "structure": {"cell": {"a": 8.509, "b": 13.34, "c": 4.679}, "sites": [["Rb", "4g", 0.0846, 0.3201, 0], ["Pb", "2b", 0, 0, 0.5], ["Br", "4g", 0.2224, 0.0537, 0], ["Br", "4h", 0.1355, 0.7939, 0.5]], "relaxed_in": "r²SCAN+rVV10", "before_relaxation": {"source": "a calculated one from the Alexandria database", "space_group": "Pbam", "cell": {"a": 8.613, "b": 13.984, "c": 4.759}, "sites": [["Rb", "4g", 0.0846, 0.3187, 0], ["Pb", "2b", 0, 0, 0.5], ["Br", "4g", 0.223, 0.0488, 0], ["Br", "4h", 0.1305, 0.7992, 0.5]]}}, "notes_on_the_results": {"notes": ["Through its 6 Br, Pb shares edges with 2 Pb. That count leaves out Rb.", "The relaxed crystal is itself among the listed phases, one from Alexandria.", "No moments survive from a start with parallel spins.", "The band gap is indirect, from the zone-boundary point k = (0, 0, 0.5) to the zone-boundary point k = (0.5, 0.5, 0). The least direct gap lies at the zone-boundary point k = (0.5, 0.5, 0). Here k is in the reciprocal axes of the conventional cell."]}, "run_times": {"relaxation_and_ground_state": ["The learned potential PET-MAD, first guess at the structure, which DFT may not use (14 atoms): 10 s on 4 vCPUs (AMD EPYC).", "r²SCAN+rVV10 single point, 2 runs (14 atoms): 12 s (12 k-points) and 22 s (24 k-points, spin-polarised) on 4 vCPUs (Intel Xeon).", "r²SCAN+rVV10 relaxation, 2 runs (14 atoms): 48 s (24 k-points, 6 steps) and 94 s (72 k-points, 2 steps) on 4 vCPUs.", "r²SCAN+rVV10 single point with band energies (14 atoms, 24 k-points, bands at 87 k-points): 15 s on 16 vCPUs (Intel Xeon).", "r²SCAN+rVV10 single point with band energies, 2 runs (14 atoms, 24 k-points): 12 s (bands at 18 k-points) and 2.2 min (bands at 46 k-points) on 4 vCPUs (AMD EPYC).", "r²SCAN+rVV10+SOC single point with band energies (14 atoms, 12 k-points, bands at 13 k-points): 24 s on 4 vCPUs (AMD EPYC 9R45).", "r²SCAN+rVV10+SOC single point with band energies (14 atoms, 12 k-points, with a search for the band edges over many further k-points): 9 s on 16 vCPUs (AMD EPYC).", "Together these used 30 vCPU-minutes."]}}